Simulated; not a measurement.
{"formula": "Sc4Pt2Al", "space_group": "R-3m", "property": "plasma frequency and Fermi velocity", "method": {"name": "r²SCAN", "program": "The DFT code and BoltzTraP2 26.3.1", "known_error": "In our tests on 28 metals, its plasma frequencies missed the measured ones by 13% in the median and were mostly too high, most of all in the magnets Fe and FeSn, at 1.7 and 2.6 times the measured."}, "notes": ["BoltzTraP2 interpolated the bands from 144 irreducible k-points. The sums over the Fermi surface are at 300 K, without spin–orbit coupling. The plasma frequency is Drude's, unscreened. All electrons are taken to have one mean free path λ, which isn't calculated. Correlations that make electrons heavier are left out."], "structure": {"cell": {"a": 4.63, "c": 22.456}, "sites": [["Sc", "6c", 0, 0, 0.1296], ["Sc", "6c", 0, 0, 0.3828], ["Pt", "6c", 0, 0, 0.2531], ["Al", "3a", 0, 0, 0]], "relaxed_in": "r²SCAN", "starting_structure": "a calculated one from the Alexandria database"}, "values": {"plasma_frequency_eV": 2.42, "rms_fermi_velocity_1e5_m_per_s": 2.63, "resistivity_times_mean_free_path_1e-16_ohm_m2": 23.7, "lowest_plasma_frequency_eV": 2.14, "highest_plasma_frequency_eV": 2.55, "resistivity_times_mean_free_path_along_best_axis_1e-16_ohm_m2": 22.0, "resistivity_times_mean_free_path_along_worst_axis_1e-16_ohm_m2": 28.4}, "ground_state": {"method": "r²SCAN", "program": "dft", "energy_above_hull_meV_per_atom": 63, "magnetic_order": "none"}, "notes_on_the_results": {"notes": ["The plasma frequency is 2.55 eV in the ab plane and 2.14 along c, with a root mean square of 2.42. On their own k-mesh, these sums have 0.64 states per eV and atom at the Fermi level.", "The resistivity times λ is 22.0 × 10⁻¹⁶ Ω m² in the ab plane and 28.4 along c, with a harmonic mean of 23.7."]}, "run_times": {"this_property": ["r²SCAN single point with band energies, 2 runs (7 atoms, 392 k-points): 11 s (bands at 58 k-points) and 16 s (bands at 144 k-points) on 4 vCPUs (AMD EPYC).", "r²SCAN single point with band energies (7 atoms, 392 k-points, bands at 320 k-points): 11 s on 16 vCPUs (AMD EPYC).", "BoltzTraP2, band interpolation and Boltzmann transport, 2 runs (7 atoms, 6 bands): 3 s (58 irreducible k-points) and 4 s (144 irreducible k-points) on 4 vCPUs (AMD EPYC).", "Together these used 5.2 vCPU-minutes."]}}